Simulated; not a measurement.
{"formula": "La3YGe2C", "space_group": "Immm", "property": "optical response and colour of a metal", "method": {"name": "r²SCAN", "program": "dft", "known_error": "In our tests on 21 metals, its reflectance near 633 nm missed the measured one by 4 percentage points in the median, but by 19 to 28 in copper, TiN and AuAl₂, and in an earlier test by 38 in VN."}, "notes": ["The spectrum is that of independent particles, without local fields or spin–orbit coupling. The free electrons' damping isn't calculated, but taken as 0.1 eV. The transitions between bands are smeared by 0.1 eV, and their lifetimes, which would smooth peaks and dips, are left out.", "A reflectance is a flat surface's at normal incidence, and the colour is that of its mirror reflection in daylight. They and ε are means over polarisations. The film is free-standing and has that mean ε, and the sunlight is AM1.5G. The sphere is far smaller than the wavelength, and a value for a range is a mean over photon energy. The dip is the lowest clear local minimum from 390 to 750 nm, and its place is only rough.", "r²SCAN misplaces the f levels of La, so the transitions from or to them are unreliable."], "caution": "Some of these results are doubtful; see the notes after them.", "values": {"unscreened_plasma_energy_of_free_electrons_eV": null, "polarisation_of_plasmon_and_onset": "none, as they are those of the mean ε", "lowest_plasmon_eV": null, "interband_onset_eV": null, "reflectance_percent": {"450 nm": 41, "550 nm": 40, "633 nm": 42, "650 nm": 42}, "permittivity_at_633_nm": {"ε1": 5.9, "ε2": 13}, "dip_in_reflectance": {"wavelength_nm": 420, "reflectance_percent": 38}, "interband_ε2": {"0.5 eV": 26, "0.75 eV": 21, "1 eV": 18, "1.25 eV": 19, "1.5 eV": 17, "2 eV": 13, "3 eV": 11, "5 eV": 9.2}, "colour_CIELAB": {"L*": 70, "a*": 1, "b*": 0, "C*": 1}, "sunlight_absorbed_by_an_opaque_piece_percent": 55, "daylight_through_a_10_nm_film_percent": 34, "width_of_hyperbolic_range_eV": 0.0, "absorption_of_a_small_sphere_in_water_um2_per_um3": {"400 to 700 nm": 15, "700 to 1350 nm": 5.9}, "mean_interband_ε2_from_800_to_2500_nm": 20}, "structure": {"cell": {"a": 4.816, "b": 4.958, "c": 16.133}, "sites": [["La", "2a", 0, 0, 0], ["La", "4j", 0.5, 0, 0.3303], ["Y", "2c", 0.5, 0.5, 0], ["Ge", "4j", 0.5, 0, 0.1349], ["C", "2d", 0.5, 0, 0.5]], "relaxed_in": "r²SCAN", "starting_structure": "a calculated one from the Alexandria database"}, "ground_state": {"method": "r²SCAN", "program": "dft", "energy_above_hull_meV_per_atom": 74, "magnetic_order": "none"}, "notes_on_the_results": {"notes": ["In this method it is a semimetal, whose few free carriers depend on how the Fermi level is smeared. Their plasma energy comes out about 1.2 eV (1.2 along a, 1.4 along b and 1.2 along c), which is too rough to count as a value, and the plasmon gets none either.", "The mean ε₂ of the transitions between bands is already over 1 at 0.3 eV, the lowest energy that is looked at, so no onset is given.", "At 633 nm, depending on the polarisation, it reflects 41% along a, 41% along b and 44% along c, a contrast of 3 points.", "The absorption of a small sphere of it in water has no strong, clear peak between 0.5 and 5 eV, but rises to 55 μm² per μm³ by 5 eV. The sphere's plasmon needs ε₁ near −3.5 and a small ε₂.", "From 3.86 eV to 4.95 eV, ε₁ is negative for one polarisation and positive for another, and that is the widest of several such stretches. But to count as hyperbolic it has to be larger in size than ε₂ in both, and no such range is 0.05 eV wide. Within that stretch it comes nearest at 4.37 eV, where ε is −1.4 + 9.3i along a, −2.2 + 11i along b and 2.0 + 10i along c."]}, "run_times": {"this_property": ["r²SCAN single point with independent-particle optics (7 atoms, 336 k-points, 84-point k-mesh for the optics, 133 bands, k·p interpolation between the k-points): 1.8 min on 4 vCPUs (AMD EPYC)."]}}